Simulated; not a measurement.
{"formula": "Ca2NiPt4Ga3", "space_group": "P-4m2", "property": "electric field gradients and quadrupole couplings", "method": {"name": "r²SCAN", "program": "our DFT code", "known_error": "These runs use our DFT code's usual PAW data, as the ground state did."}, "notes": ["The gradients are for atoms at rest. Vzz is the tensor's principal value of largest size. A coupling is the size of eQVzz/h, for the isotope's tabulated quadrupole moment Q (Stone, IAEA, INDC(NDS)-0833, 2021). A site's number counts its element's sites in the structure's order.", "Spin–orbit coupling is left out, which can move the gradients at and beside Pt. In our tests it moved some heavy elements' by next to nothing, and Bi's in Bi₂Se₃ by over half.", "The gradients are those of the magnetic state, whose order, uneven filling of the orbitals or slight distortion can give a site a gradient or an asymmetry that the structure's symmetry forbids. Where it makes a site's atoms differ, the largest is given. An NQR line leaves out the hyperfine field of that order, which would split it."], "caution": "Some of these results are doubtful; see the notes after them.", "structure": {"cell": {"a": 4.088, "c": 10.789}, "sites": [["Ca", "2g", 0, 0.5, 0.2409], ["Ni", "1a", 0, 0, 0], ["Pt", "1c", 0.5, 0.5, 0.5], ["Pt", "1d", 0, 0, 0.5], ["Pt", "2g", 0, 0.5, 0.8626], ["Ga", "1b", 0.5, 0.5, 0], ["Ga", "2g", 0, 0.5, 0.6361]], "relaxed_in": "r²SCAN", "starting_structure": "a calculated one from the Alexandria database"}, "values": {"sites": {"Ca": {"Vzz_1e21_V_per_m2": 1.55, "asymmetry": 0.19, "isotope": "43Ca", "quadrupole_coupling_size_MHz": 1.53, "highest_NQR_line_MHz": 0.327}, "Ni": {"Vzz_1e21_V_per_m2": -1.17, "asymmetry": 0.0, "isotope": "61Ni", "quadrupole_coupling_size_MHz": 4.57, "highest_NQR_line_MHz": 2.29}, "Pt1": {"Vzz_1e21_V_per_m2": 15.0, "asymmetry": 0.0, "Vzz_axis": "along c"}, "Pt2": {"Vzz_1e21_V_per_m2": 16.2, "asymmetry": 0.0, "Vzz_axis": "along c"}, "Pt3": {"Vzz_1e21_V_per_m2": -15.2, "asymmetry": 0.32, "Vzz_axis": "along c (towards a neighbouring Ga)"}, "Ga1": {"Vzz_1e21_V_per_m2": -0.97, "asymmetry": 0.0, "isotope": "69Ga", "quadrupole_coupling_size_MHz": 4.02, "highest_NQR_line_MHz": 2.01}, "Ga2": {"Vzz_1e21_V_per_m2": -7.3, "asymmetry": 0.0, "isotope": "69Ga", "quadrupole_coupling_size_MHz": 30.2, "highest_NQR_line_MHz": 15.1}}}, "ground_state": {"method": "r²SCAN", "program": "our DFT code", "energy_above_hull_meV_per_atom": 54, "magnetic_order": "ferromagnetic", "kind_of_order_is_decided_in_this_method": false}, "notes_on_the_results": {"notes": ["By Löwdin's projections in our DFT code, Pt1's d orbitals hold 9.00 electrons, and dxy + dx²−y² − (dxz + dyz)/2 − dz² is −0.07, with z along the axis of Vzz; Pt2's d orbitals hold 9.01 electrons, and dxy + dx²−y² − (dxz + dyz)/2 − dz² is −0.08, with z along the axis of Vzz; Pt3's d orbitals hold 9.09 electrons, and dxy + dx²−y² − (dxz + dyz)/2 − dz² is +0.09, with z along the axis of Vzz. These counts move charge from anions to cations, so they compare only between sites with like neighbours, and to about 0.03 electron. A positive imbalance makes Vzz more positive, but uneven p orbitals, which aren't counted, often outweigh it.", "The gradient at Pt1, Pt2 and Pt3 is what is left of large parts that cancel.", "The gradient at Ni is less sure than the known error says. In our repeats of gradients over 0.3 × 10²¹ V/m² that passed our other checks, our DFT code's and VASP's sizes differed by over a quarter at 17 of 48 sites of Ni, against 4% of the sites of most other elements.", "At Ca, Ni, Ga1 and Ga2, a coarser mesh of k-points may change the gradient by up to a quarter, or by 0.04 × 10²¹ V/m² where it is small.", "We haven't compared a gradient at Pt1, Pt2 and Pt3 with measurement, so the known error doesn't cover it.", "The remaining notes are on the crystal's structure and ground state.", "The magnetic order is undecided, since the lowest states are too close to rank with confidence. DFT often gives a metal weak moments that the real one lacks, so this one's may not be real."]}, "run_times": {"this_property": ["Our DFT code, r²SCAN single point with electric field gradients (10 atoms, 2,250 k-points, spin-polarised): 5.8 min on 16 vCPUs (Intel Xeon).", "Our DFT code, r²SCAN single point with electric field gradients on a coarser k-mesh as a check (10 atoms, 968 k-points, spin-polarised): 7.7 min on 4 vCPUs (Intel Xeon).", "Our DFT code, r²SCAN single point (10 atoms, 486 k-points, spin-polarised): 3.2 min on 4 vCPUs (AMD EPYC).", "Together these used 2.3 vCPU-hours."]}}